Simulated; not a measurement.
{"material": "amorphous Hf₀.₆Sc₀.₄O₁.₃₁N₀.₃₃ on 4H-SiC", "family": "amorphous insulators on GaN and silicon carbide", "design": {"channel": "4H-SiC", "host": "Hf", "guest": "Sc", "share": 0.4, "nitrogen": 0.2}, "what": "one periodic stack of amorphous Hf₀.₆Sc₀.₄O₁.₃₁N₀.₃₃ and 4H-SiC(0001), with two interfaces", "formula": "Hf23Sc15C120H24N15O58Si120", "method": "Quenched from the melt with the learned potential PET-MAD, and partly relaxed in r²SCAN with the channel's inner planes held. The barriers use this stack's line-up, HSE06 edges for the channel, and dielectric-dependent PBE0 edges for the vibrating glass. The channel is two mirrored halves, whose backs are capped with hydrogen and face each other across a gap.", "check_against_measurements": {"summary": "Barriers for holes were compared with 18 photoemission values from three groups, mostly of simple oxides on GaN. A change of insulator within one group's values was 0.63 eV off, against 1.03 eV for predicting no change, but among the metal oxides alone it was hardly better than predicting no change. Barriers for electrons failed the same check (1.6 eV off, no better than no change), and oxynitrides, the interface's own dipole and the other properties are unchecked.", "properties": {"barrier for holes": {"bar": "missed, with an error in a change of 0.63 eV, where 0.5 was allowed and predicting no change gives 1.03", "least_change_taken_as_resolved": "0.65 eV"}}, "failed": {"barrier for electrons": "an error in a change of 1.63 eV, against a bar of 0.50 and 1.60 for predicting no change"}}, "known_limit": "Against 12 measured cases on GaN and SiC, ten of this method's conduction edges were within about 0.8 eV, as often high as low. MgO's was about 3 eV too low, and that of an oxide of Al and Ti 1.5 eV too high. So a change in the barrier for electrons between insulators was no better than predicting none.", "caveats": ["By our own rule, a cell is partly crystallised if its cations' strongest Bragg peak is over half a perfect crystal's. Glassy ones have 0.15 to 0.4 of it, and some lie between.", "The hybrid's gaps of these glasses can miss those of real films by about 2 eV either way. Silica's is 9.9 eV against a measured 8.9 (Afanas'ev and Stesmans, 2000), and MgO's barriers on GaN are 2.3 eV for holes and 0.1 for electrons, against a measured 1.2 and 2.8 (Supardan and colleagues, 2019)."], "against_photoemission": "This very pair wasn't compared. In the check's HfO₂ on 4H-SiC, the insulator's conduction edge over the channel's valence edge is 0.23 eV above one group's measured value, and the barrier for holes is 0.57 eV above one group's measured value. Nitrogen moves the valence edge, and this design may miss by another amount.", "quench_ps": 13.8, "partly_crystallised": false, "strongest_bragg_peak_of_the_cations": 0.438, "barriers_ev": {"electrons": 0.209, "holes": 1.238}, "r2scan_gap_at_one_k_point_ev": 2.535, "largest_force_left_ev_angstrom": 0.042, "structure_from_learned_potential": {"lattice_angstrom": [[9.228, 5.328, 0.0], [-9.228, 5.328, 0.0], [0.0, 0.0, 43.565]], "sites_fractional": [["Si", 0.9933, 0.4954, 0.63], ["Si", 0.1588, 0.8307, 0.6303], ["Si", 0.9912, 0.9957, 0.6303], ["Si", 0.1612, 0.3299, 0.6288], ["Si", 0.3275, 0.6626, 0.6283], ["Si", 0.3283, 0.165, 0.6283], ["Si", 0.4951, 0.4978, 0.6288], ["Si", 0.6613, 0.8317, 0.6293], ["Si", 0.4955, 0.0005, 0.6296], ["Si", 0.6623, 0.3322, 0.6291], ["Si", 0.8292, 0.6651, 0.6298], ["Si", 0.8281, 0.1649, 0.6291], ["C", 0.1617, 0.6647, 0.6153], ["C", 0.3282, 0.9977, 0.6151], ["C", 0.1609, 0.1629, 0.6152], ["C", 0.3286, 0.4974, 0.6144], ["C", 0.4954, 0.832, 0.6153], ["C", 0.4955, 0.3315, 0.6147], ["C", 0.6631, 0.6661, 0.6154], ["C", 0.8271, 0.9976, 0.615], ["C", 0.6622, 0.1656, 0.6148], ["C", 0.8286, 0.4987, 0.6152], ["C", 0.9945, 0.8312, 0.6149], ["C", 0.9951, 0.3303, 0.6147], ["Si", 0.1657, 0.6664, 0.5716], ["Si", 0.3323, 0.9994, 0.5715], ["Si", 0.1656, 0.1658, 0.5715], ["Si", 0.3322, 0.4994, 0.5711], ["Si", 0.4993, 0.8333, 0.5714], ["Si", 0.4992, 0.3328, 0.5712], ["Si", 0.6665, 0.667, 0.5715], ["Si", 0.8322, 0.9994, 0.5715], ["Si", 0.666, 0.1666, 0.5714], ["Si", 0.8327, 0.5, 0.5716], ["Si", 0.9992, 0.8329, 0.5716], ["Si", 0.9991, 0.3328, 0.5714], ["C", 0.1667, 0.5, 0.5569], ["C", 0.3333, 0.8333, 0.5569], ["C", 0.1667, 1.0, 0.5569], ["C", 0.3333, 0.3333, 0.5569], ["C", 0.5, 0.6667, 0.5569], ["C", 0.5, 0.1667, 0.5569], ["C", 0.6667, 0.5, 0.5569], ["C", 0.8333, 0.8333, 0.5569], ["C", 0.6667, 1.0, 0.5569], ["C", 0.8333, 0.3333, 0.5569], ["C", 0.0, 0.6667, 0.5569], ["C", 0.0, 0.1667, 0.5569], ["Si", 0.1667, 0.5, 0.5135], ["Si", 0.3333, 0.8333, 0.5135], ["Si", 0.1667, 1.0, 0.5135], ["Si", 0.3333, 0.3333, 0.5135], ["Si", 0.5, 0.6667, 0.5135], ["Si", 0.5, 0.1667, 0.5135], ["Si", 0.6667, 0.5, 0.5135], ["Si", 0.8333, 0.8333, 0.5135], ["Si", 0.6667, 1.0, 0.5135], ["Si", 0.8333, 0.3333, 0.5135], ["Si", 0.0, 0.6667, 0.5135], ["Si", 0.0, 0.1667, 0.5135], ["C", 0.1667, 0.6667, 0.499], ["C", 0.3333, 0.0, 0.499], ["C", 0.1667, 0.1667, 0.499], ["C", 0.3333, 0.5, 0.499], ["C", 0.5, 0.8333, 0.499], ["C", 0.5, 0.3333, 0.499], ["C", 0.6667, 0.6667, 0.499], ["C", 0.8333, 0.0, 0.499], ["C", 0.6667, 0.1667, 0.499], ["C", 0.8333, 0.5, 0.499], ["C", 0.0, 0.8333, 0.499], ["C", 0.0, 0.3333, 0.499], ["Si", 0.1667, 0.6667, 0.4556], ["Si", 0.3333, 0.0, 0.4556], ["Si", 0.1667, 0.1667, 0.4556], ["Si", 0.3333, 0.5, 0.4556], ["Si", 0.5, 0.8333, 0.4556], ["Si", 0.5, 0.3333, 0.4556], ["Si", 0.6667, 0.6667, 0.4556], ["Si", 0.8333, 0.0, 0.4556], ["Si", 0.6667, 0.1667, 0.4556], ["Si", 0.8333, 0.5, 0.4556], ["Si", 0.0, 0.8333, 0.4556], ["Si", 0.0, 0.3333, 0.4556], ["C", 1.0, 0.5, 0.4413], ["C", 0.1667, 0.8333, 0.4413], ["C", 0.0, 0.0, 0.4413], ["C", 0.1667, 0.3333, 0.4413], ["C", 0.3333, 0.6667, 0.4413], ["C", 0.3333, 0.1667, 0.4413], ["C", 0.5, 0.5, 0.4413], ["C", 0.6667, 0.8333, 0.4413], ["C", 0.5, 1.0, 0.4413], ["C", 0.6667, 0.3333, 0.4413], ["C", 0.8333, 0.6667, 0.4413], ["C", 0.8333, 0.1667, 0.4413], ["Si", 1.0, 0.5, 0.3979], ["Si", 0.1667, 0.8333, 0.3979], ["Si", 0.0, 0.0, 0.3979], ["Si", 0.1667, 0.3333, 0.3979], ["Si", 0.3333, 0.6667, 0.3979], ["Si", 0.3333, 0.1667, 0.3979], ["Si", 0.5, 0.5, 0.3979], ["Si", 0.6667, 0.8333, 0.3979], ["Si", 0.5, 1.0, 0.3979], ["Si", 0.6667, 0.3333, 0.3979], ["Si", 0.8333, 0.6667, 0.3979], ["Si", 0.8333, 0.1667, 0.3979], ["C", 0.1667, 0.6667, 0.3834], ["C", 0.3333, 0.0, 0.3834], ["C", 0.1667, 0.1667, 0.3834], ["C", 0.3333, 0.5, 0.3834], ["C", 0.5, 0.8333, 0.3834], ["C", 0.5, 0.3333, 0.3834], ["C", 0.6667, 0.6667, 0.3834], ["C", 0.8333, 0.0, 0.3834], ["C", 0.6667, 0.1667, 0.3834], ["C", 0.8333, 0.5, 0.3834], ["C", 0.0, 0.8333, 0.3834], ["C", 0.0, 0.3333, 0.3834], ["H", 0.1667, 0.6667, 0.3588], ["H", 0.3333, 0.0, 0.3588], ["H", 0.1667, 0.1667, 0.3588], ["H", 0.3333, 0.5, 0.3588], ["H", 0.5, 0.8333, 0.3588], ["H", 0.5, 0.3333, 0.3588], ["H", 0.6667, 0.6667, 0.3588], ["H", 0.8333, 0.0, 0.3588], ["H", 0.6667, 0.1667, 0.3588], ["H", 0.8333, 0.5, 0.3588], ["H", 0.0, 0.8333, 0.3588], ["H", 0.0, 0.3333, 0.3588], ["Si", 0.999, 0.5018, 0.0006], ["Si", 0.1681, 0.8381, 0.0011], ["Si", 0.0054, 0.0051, 0.001], ["Si", 0.167, 0.3361, 0.9987], ["Si", 0.3338, 0.6696, 0.9995], ["Si", 0.3408, 0.1709, 0.0011], ["Si", 0.4975, 0.5032, 0.9989], ["Si", 0.6676, 0.8367, 0.9993], ["Si", 0.5015, 0.002, 0.0002], ["Si", 0.6714, 0.3467, 0.0], ["Si", 0.8364, 0.6725, 0.0005], ["Si", 0.8327, 0.168, 0.9988], ["C", 0.1671, 0.6685, 0.0142], ["C", 0.3364, 0.0026, 0.0149], ["C", 0.1716, 0.1716, 0.0143], ["C", 0.3315, 0.5028, 0.0141], ["C", 0.5008, 0.8351, 0.0139], ["C", 0.5023, 0.3394, 0.0147], ["C", 0.6667, 0.6697, 0.0135], ["C", 0.8351, 0.003, 0.0137], ["C", 0.6681, 0.1719, 0.0134], ["C", 0.8376, 0.5067, 0.0153], ["C", 0.002, 0.8382, 0.0151], ["C", 0.9988, 0.3339, 0.0136], ["Si", 0.1667, 0.6666, 0.0577], ["Si", 0.3341, 0.0005, 0.0581], ["Si", 0.1678, 0.168, 0.0578], ["Si", 0.3328, 0.5003, 0.0575], ["Si", 0.5, 0.8332, 0.0576], ["Si", 0.5003, 0.3347, 0.0578], ["Si", 0.6664, 0.667, 0.0573], ["Si", 0.8336, 0.0006, 0.0575], ["Si", 0.6671, 0.1677, 0.0573], ["Si", 0.8341, 0.501, 0.0582], ["Si", 0.0001, 0.8341, 0.0581], ["Si", 0.9996, 0.3332, 0.0574], ["C", 0.1667, 0.5, 0.0721], ["C", 0.3333, 0.8333, 0.0721], ["C", 0.1667, 1.0, 0.0721], ["C", 0.3333, 0.3333, 0.0721], ["C", 0.5, 0.6667, 0.0721], ["C", 0.5, 0.1667, 0.0721], ["C", 0.6667, 0.5, 0.0721], ["C", 0.8333, 0.8333, 0.0721], ["C", 0.6667, 1.0, 0.0721], ["C", 0.8333, 0.3333, 0.0721], ["C", 0.0, 0.6667, 0.0721], ["C", 0.0, 0.1667, 0.0721], ["Si", 0.1667, 0.5, 0.1156], ["Si", 0.3333, 0.8333, 0.1156], ["Si", 0.1667, 1.0, 0.1156], ["Si", 0.3333, 0.3333, 0.1156], ["Si", 0.5, 0.6667, 0.1156], ["Si", 0.5, 0.1667, 0.1156], ["Si", 0.6667, 0.5, 0.1156], ["Si", 0.8333, 0.8333, 0.1156], ["Si", 0.6667, 1.0, 0.1156], ["Si", 0.8333, 0.3333, 0.1156], ["Si", 0.0, 0.6667, 0.1156], ["Si", 0.0, 0.1667, 0.1156], ["C", 0.1667, 0.6667, 0.1301], ["C", 0.3333, 0.0, 0.1301], ["C", 0.1667, 0.1667, 0.1301], ["C", 0.3333, 0.5, 0.1301], ["C", 0.5, 0.8333, 0.1301], ["C", 0.5, 0.3333, 0.1301], ["C", 0.6667, 0.6667, 0.1301], ["C", 0.8333, 0.0, 0.1301], ["C", 0.6667, 0.1667, 0.1301], ["C", 0.8333, 0.5, 0.1301], ["C", 0.0, 0.8333, 0.1301], ["C", 0.0, 0.3333, 0.1301], ["Si", 0.1667, 0.6667, 0.1734], ["Si", 0.3333, 0.0, 0.1734], ["Si", 0.1667, 0.1667, 0.1734], ["Si", 0.3333, 0.5, 0.1734], ["Si", 0.5, 0.8333, 0.1734], ["Si", 0.5, 0.3333, 0.1734], ["Si", 0.6667, 0.6667, 0.1734], ["Si", 0.8333, 0.0, 0.1734], ["Si", 0.6667, 0.1667, 0.1734], ["Si", 0.8333, 0.5, 0.1734], ["Si", 0.0, 0.8333, 0.1734], ["Si", 0.0, 0.3333, 0.1734], ["C", 1.0, 0.5, 0.1877], ["C", 0.1667, 0.8333, 0.1877], ["C", 0.0, 0.0, 0.1877], ["C", 0.1667, 0.3333, 0.1877], ["C", 0.3333, 0.6667, 0.1877], ["C", 0.3333, 0.1667, 0.1877], ["C", 0.5, 0.5, 0.1877], ["C", 0.6667, 0.8333, 0.1877], ["C", 0.5, 1.0, 0.1877], ["C", 0.6667, 0.3333, 0.1877], ["C", 0.8333, 0.6667, 0.1877], ["C", 0.8333, 0.1667, 0.1877], ["Si", 1.0, 0.5, 0.2312], ["Si", 0.1667, 0.8333, 0.2312], ["Si", 0.0, 0.0, 0.2312], ["Si", 0.1667, 0.3333, 0.2312], ["Si", 0.3333, 0.6667, 0.2312], ["Si", 0.3333, 0.1667, 0.2312], ["Si", 0.5, 0.5, 0.2312], ["Si", 0.6667, 0.8333, 0.2312], ["Si", 0.5, 1.0, 0.2312], ["Si", 0.6667, 0.3333, 0.2312], ["Si", 0.8333, 0.6667, 0.2312], ["Si", 0.8333, 0.1667, 0.2312], ["C", 0.1667, 0.6667, 0.2457], ["C", 0.3333, 0.0, 0.2457], ["C", 0.1667, 0.1667, 0.2457], ["C", 0.3333, 0.5, 0.2457], ["C", 0.5, 0.8333, 0.2457], ["C", 0.5, 0.3333, 0.2457], ["C", 0.6667, 0.6667, 0.2457], ["C", 0.8333, 0.0, 0.2457], ["C", 0.6667, 0.1667, 0.2457], ["C", 0.8333, 0.5, 0.2457], ["C", 0.0, 0.8333, 0.2457], ["C", 0.0, 0.3333, 0.2457], ["H", 0.1667, 0.6667, 0.2702], ["H", 0.3333, 0.0, 0.2702], ["H", 0.1667, 0.1667, 0.2702], ["H", 0.3333, 0.5, 0.2702], ["H", 0.5, 0.8333, 0.2702], ["H", 0.5, 0.3333, 0.2702], ["H", 0.6667, 0.6667, 0.2702], ["H", 0.8333, 0.0, 0.2702], ["H", 0.6667, 0.1667, 0.2702], ["H", 0.8333, 0.5, 0.2702], ["H", 0.0, 0.8333, 0.2702], ["H", 0.0, 0.3333, 0.2702], ["O", 0.6302, 0.1522, 0.7268], ["Hf", 0.1537, 0.6871, 0.9349], ["O", 0.0059, 0.1599, 0.9094], ["O", 0.3249, 0.0021, 0.7195], ["Sc", 0.5103, 0.858, 0.9241], ["Hf", 0.487, 0.2515, 0.8113], ["O", 0.9855, 0.5158, 0.8365], ["O", 0.1682, 0.837, 0.964], ["Sc", 0.9782, 0.6423, 0.695], ["O", 0.7856, 0.9615, 0.7846], ["O", 0.2482, 0.8042, 0.7716], ["N", 0.1474, 0.1312, 0.7343], ["Sc", 0.4681, 0.6162, 0.6961], ["O", 0.4936, 0.502, 0.6659], ["Hf", 0.9974, 0.3528, 0.8192], ["O", 0.3078, 0.677, 0.8339], ["O", 0.0107, 0.9988, 0.8494], ["Hf", 0.1566, 0.186, 0.868], ["Hf", 0.2015, 0.1705, 0.9363], ["O", 0.8317, 0.5061, 0.7315], ["O", 0.3323, 0.6627, 0.6673], ["O", 0.0028, 0.8356, 0.7233], ["O", 0.3477, 0.0625, 0.7865], ["Hf", 0.3205, 0.8249, 0.6925], ["O", 0.7876, 0.9646, 0.7261], ["O", 0.8143, 0.1529, 0.6669], ["Sc", 0.8111, 0.541, 0.8233], ["O", 0.6553, 0.5467, 0.9033], ["N", 0.4771, 0.8302, 0.726], ["O", 0.4926, 0.5483, 0.85], ["N", 0.6803, 0.3723, 0.9616], ["Hf", 0.5002, 0.2147, 0.6969], ["O", 0.6421, 0.6744, 0.7252], ["Hf", 0.8025, 0.5414, 0.9296], ["O", 0.3504, 0.1677, 0.9632], ["O", 0.4791, 0.5056, 0.9621], ["Sc", 0.6816, 0.2229, 0.87], ["O", 0.3081, 0.8155, 0.9044], ["O", 0.4354, 0.6437, 0.7786], ["N", 0.1549, 0.5091, 0.9087], ["Hf", 0.8426, 0.9676, 0.932], ["O", 0.2903, 0.4865, 0.7239], ["Hf", 0.8732, 0.8608, 0.8132], ["O", 0.5544, 0.0438, 0.9], ["Sc", 0.4449, 0.9813, 0.754], ["N", 0.6824, 0.3701, 0.7831], ["Sc", 0.6696, 0.7432, 0.877], ["Sc", 0.2581, 0.6263, 0.756], ["Hf", 0.1275, 0.9306, 0.765], ["O", 0.5069, 0.0032, 0.9619], ["O", 0.6981, 0.9281, 0.9012], ["O", 0.3288, 0.1637, 0.6676], ["Sc", 0.6924, 0.0247, 0.819], ["O", 0.7978, 0.3216, 0.9114], ["O", 0.8449, 0.6788, 0.9633], ["Hf", 0.0043, 0.8238, 0.8768], ["O", 0.1596, 0.4557, 0.7866], ["N", 0.1542, 0.8313, 0.67], ["Hf", 0.6673, 0.012, 0.6949], ["O", 0.4985, 0.2298, 0.9025], ["O", 0.4804, 0.6745, 0.9045], ["O", 0.5304, 0.9281, 0.7883], ["N", 0.989, 0.49, 0.6688], ["O", 0.1605, 0.3312, 0.6663], ["Hf", 0.3423, 0.5084, 0.9298], ["Hf", 0.1469, 0.0197, 0.695], ["O", 0.6548, 0.8315, 0.6691], ["Sc", 0.1638, 0.6397, 0.8694], ["O", 0.6488, 0.3263, 0.6668], ["O", 0.332, 0.675, 0.9607], ["O", 0.017, 0.015, 0.9628], ["O", 0.1796, 0.0314, 0.8993], ["O", 0.6985, 0.8655, 0.8386], ["Hf", 0.621, 0.8042, 0.76], ["O", 0.998, 0.5003, 0.9617], ["Hf", 0.6661, 0.5165, 0.7524], ["O", 0.7065, 0.6805, 0.7834], ["Hf", 0.7945, 0.3165, 0.7508], ["N", 0.9999, 0.6574, 0.9034], ["O", 0.9562, 0.2942, 0.7283], ["Hf", 0.3543, 0.5214, 0.8168], ["N", 0.9792, 0.9868, 0.6694], ["Sc", 0.3617, 0.0125, 0.8819], ["O", 0.1517, 0.6342, 0.7175], ["O", 0.4001, 0.3704, 0.7926], ["Hf", 0.0966, 0.4253, 0.6962], ["Hf", 0.601, 0.1917, 0.9368], ["O", 0.1628, 0.349, 0.8412], ["O", 0.1986, 0.8488, 0.8531], ["Hf", 0.9963, 0.3346, 0.93], ["Sc", 0.9551, 0.1121, 0.7545], ["O", 0.5038, 0.062, 0.8392], ["O", 0.8671, 0.8281, 0.9076], ["N", 0.6398, 0.3672, 0.8463], ["N", 0.4949, 0.999, 0.6697], ["O", 0.9877, 0.7721, 0.7921], ["O", 0.8296, 0.6691, 0.6682], ["N", 0.3057, 0.3314, 0.9031], ["O", 0.8306, 0.1626, 0.9601], ["N", 0.8348, 0.7082, 0.8484], ["Sc", 0.3344, 0.8699, 0.8163], ["Sc", 0.8242, 0.824, 0.6957], ["O", 0.6706, 0.852, 0.9614], ["O", 0.8646, 0.2312, 0.7843], ["O", 0.043, 0.0346, 0.7879], ["O", 0.3399, 0.2103, 0.8487], ["Sc", 0.3116, 0.3267, 0.7475], ["Hf", 0.5015, 0.3951, 0.8771], ["N", 0.1616, 0.3316, 0.959], ["O", 0.8296, 0.2011, 0.8456], ["N", 0.4961, 0.3535, 0.7281]]}, "structure_after_r2scan": {"lattice_angstrom": [[9.228, 5.328, 0.0], [-9.228, 5.328, 0.0], [0.0, 0.0, 43.565]], "sites_fractional": [["Si", 0.9965, 0.495, 0.6299], ["Si", 0.1617, 0.8301, 0.6301], ["Si", 0.9942, 0.9953, 0.6301], ["Si", 0.1638, 0.3298, 0.6284], ["Si", 0.3301, 0.6622, 0.6281], ["Si", 0.3313, 0.1649, 0.6284], ["Si", 0.4972, 0.4977, 0.6288], ["Si", 0.6639, 0.8311, 0.629], ["Si", 0.4983, 0.9998, 0.6298], ["Si", 0.6644, 0.3316, 0.6291], ["Si", 0.8316, 0.6643, 0.6296], ["Si", 0.8305, 0.1646, 0.6287], ["C", 0.1643, 0.6643, 0.6151], ["C", 0.3308, 0.9979, 0.6152], ["C", 0.1637, 0.1629, 0.6152], ["C", 0.3308, 0.4973, 0.6142], ["C", 0.4977, 0.8315, 0.6153], ["C", 0.4977, 0.3315, 0.6147], ["C", 0.6654, 0.6656, 0.6153], ["C", 0.8296, 0.9974, 0.6149], ["C", 0.6645, 0.1656, 0.6147], ["C", 0.8307, 0.498, 0.6152], ["C", 0.9968, 0.8305, 0.6147], ["C", 0.9972, 0.3297, 0.6145], ["Si", 0.166, 0.6662, 0.5716], ["Si", 0.3328, 0.9994, 0.5716], ["Si", 0.1659, 0.1656, 0.5715], ["Si", 0.3327, 0.4995, 0.5711], ["Si", 0.4998, 0.8333, 0.5715], ["Si", 0.4995, 0.3329, 0.5713], ["Si", 0.6669, 0.6669, 0.5715], ["Si", 0.8327, 0.9993, 0.5714], ["Si", 0.6662, 0.1665, 0.5714], ["Si", 0.833, 0.4997, 0.5716], ["Si", 0.9995, 0.8327, 0.5716], ["Si", 0.9993, 0.3327, 0.5713], ["C", 0.1667, 0.5, 0.5569], ["C", 0.3333, 0.8333, 0.5569], ["C", 0.1667, 1.0, 0.5569], ["C", 0.3333, 0.3333, 0.5569], ["C", 0.5, 0.6667, 0.5569], ["C", 0.5, 0.1667, 0.5569], ["C", 0.6667, 0.5, 0.5569], ["C", 0.8333, 0.8333, 0.5569], ["C", 0.6667, 1.0, 0.5569], ["C", 0.8333, 0.3333, 0.5569], ["C", 0.0, 0.6667, 0.5569], ["C", 0.0, 0.1667, 0.5569], ["Si", 0.1667, 0.5, 0.5135], ["Si", 0.3333, 0.8333, 0.5135], ["Si", 0.1667, 1.0, 0.5135], ["Si", 0.3333, 0.3333, 0.5135], ["Si", 0.5, 0.6667, 0.5135], ["Si", 0.5, 0.1667, 0.5135], ["Si", 0.6667, 0.5, 0.5135], ["Si", 0.8333, 0.8333, 0.5135], ["Si", 0.6667, 1.0, 0.5135], ["Si", 0.8333, 0.3333, 0.5135], ["Si", 0.0, 0.6667, 0.5135], ["Si", 0.0, 0.1667, 0.5135], ["C", 0.1667, 0.6667, 0.499], ["C", 0.3333, 0.0, 0.499], ["C", 0.1667, 0.1667, 0.499], ["C", 0.3333, 0.5, 0.499], ["C", 0.5, 0.8333, 0.499], ["C", 0.5, 0.3333, 0.499], ["C", 0.6667, 0.6667, 0.499], ["C", 0.8333, 0.0, 0.499], ["C", 0.6667, 0.1667, 0.499], ["C", 0.8333, 0.5, 0.499], ["C", 0.0, 0.8333, 0.499], ["C", 0.0, 0.3333, 0.499], ["Si", 0.1667, 0.6667, 0.4556], ["Si", 0.3333, 0.0, 0.4556], ["Si", 0.1667, 0.1667, 0.4556], ["Si", 0.3333, 0.5, 0.4556], ["Si", 0.5, 0.8333, 0.4556], ["Si", 0.5, 0.3333, 0.4556], ["Si", 0.6667, 0.6667, 0.4556], ["Si", 0.8333, 0.0, 0.4556], ["Si", 0.6667, 0.1667, 0.4556], ["Si", 0.8333, 0.5, 0.4556], ["Si", 0.0, 0.8333, 0.4556], ["Si", 0.0, 0.3333, 0.4556], ["C", 1.0, 0.5, 0.4413], ["C", 0.1667, 0.8333, 0.4413], ["C", 0.0, 0.0, 0.4413], ["C", 0.1667, 0.3333, 0.4413], ["C", 0.3333, 0.6667, 0.4413], ["C", 0.3333, 0.1667, 0.4413], ["C", 0.5, 0.5, 0.4413], ["C", 0.6667, 0.8333, 0.4413], ["C", 0.5, 1.0, 0.4413], ["C", 0.6667, 0.3333, 0.4413], ["C", 0.8333, 0.6667, 0.4413], ["C", 0.8333, 0.1667, 0.4413], ["Si", 1.0, 0.5, 0.3979], ["Si", 0.1667, 0.8333, 0.3979], ["Si", 0.0, 0.0, 0.3979], ["Si", 0.1667, 0.3333, 0.3979], ["Si", 0.3333, 0.6667, 0.3979], ["Si", 0.3333, 0.1667, 0.3979], ["Si", 0.5, 0.5, 0.3979], ["Si", 0.6667, 0.8333, 0.3979], ["Si", 0.5, 1.0, 0.3979], ["Si", 0.6667, 0.3333, 0.3979], ["Si", 0.8333, 0.6667, 0.3979], ["Si", 0.8333, 0.1667, 0.3979], ["C", 0.1667, 0.6667, 0.3834], ["C", 0.3333, 0.0, 0.3834], ["C", 0.1667, 0.1667, 0.3834], ["C", 0.3333, 0.5, 0.3834], ["C", 0.5, 0.8333, 0.3834], ["C", 0.5, 0.3333, 0.3834], ["C", 0.6667, 0.6667, 0.3834], ["C", 0.8333, 0.0, 0.3834], ["C", 0.6667, 0.1667, 0.3834], ["C", 0.8333, 0.5, 0.3834], ["C", 0.0, 0.8333, 0.3834], ["C", 0.0, 0.3333, 0.3834], ["H", 0.1667, 0.6667, 0.3588], ["H", 0.3333, 0.0, 0.3588], ["H", 0.1667, 0.1667, 0.3588], ["H", 0.3333, 0.5, 0.3588], ["H", 0.5, 0.8333, 0.3588], ["H", 0.5, 0.3333, 0.3588], ["H", 0.6667, 0.6667, 0.3588], ["H", 0.8333, 0.0, 0.3588], ["H", 0.6667, 0.1667, 0.3588], ["H", 0.8333, 0.5, 0.3588], ["H", 0.0, 0.8333, 0.3588], ["H", 0.0, 0.3333, 0.3588], ["Si", 0.0001, 0.5003, 0.0002], ["Si", 0.1687, 0.8363, 0.0008], ["Si", 0.0059, 0.0028, 0.0011], ["Si", 0.1688, 0.3336, 0.9986], ["Si", 0.3359, 0.6679, 0.9995], ["Si", 0.3407, 0.1688, 0.0015], ["Si", 0.4994, 0.5016, 0.9992], ["Si", 0.6691, 0.8352, 0.999], ["Si", 0.5012, 0.9994, 0.0001], ["Si", 0.6709, 0.344, 0.9995], ["Si", 0.8369, 0.6702, 0.0003], ["Si", 0.8322, 0.1666, 0.9987], ["C", 0.1684, 0.6672, 0.0139], ["C", 0.3366, 0.0004, 0.0149], ["C", 0.1715, 0.1692, 0.0145], ["C", 0.3329, 0.5012, 0.0141], ["C", 0.5022, 0.8337, 0.0138], ["C", 0.503, 0.3377, 0.0147], ["C", 0.6681, 0.6686, 0.0135], ["C", 0.836, 0.0022, 0.0134], ["C", 0.6677, 0.1698, 0.0133], ["C", 0.8379, 0.5046, 0.015], ["C", 0.0024, 0.836, 0.0149], ["C", 1.0, 0.3326, 0.0131], ["Si", 0.1668, 0.6663, 0.0576], ["Si", 0.334, 1.0, 0.058], ["Si", 0.1677, 0.1675, 0.0578], ["Si", 0.3329, 0.5, 0.0574], ["Si", 0.5002, 0.8329, 0.0575], ["Si", 0.5006, 0.3344, 0.0578], ["Si", 0.6666, 0.6669, 0.0573], ["Si", 0.8336, 0.0003, 0.0574], ["Si", 0.6669, 0.1674, 0.0572], ["Si", 0.8341, 0.5007, 0.0579], ["Si", 0.0002, 0.8336, 0.058], ["Si", 0.9998, 0.3329, 0.0572], ["C", 0.1667, 0.5, 0.0721], ["C", 0.3333, 0.8333, 0.0721], ["C", 0.1667, 1.0, 0.0721], ["C", 0.3333, 0.3333, 0.0721], ["C", 0.5, 0.6667, 0.0721], ["C", 0.5, 0.1667, 0.0721], ["C", 0.6667, 0.5, 0.0721], ["C", 0.8333, 0.8333, 0.0721], ["C", 0.6667, 1.0, 0.0721], ["C", 0.8333, 0.3333, 0.0721], ["C", 0.0, 0.6667, 0.0721], ["C", 0.0, 0.1667, 0.0721], ["Si", 0.1667, 0.5, 0.1156], ["Si", 0.3333, 0.8333, 0.1156], ["Si", 0.1667, 1.0, 0.1156], ["Si", 0.3333, 0.3333, 0.1156], ["Si", 0.5, 0.6667, 0.1156], ["Si", 0.5, 0.1667, 0.1156], ["Si", 0.6667, 0.5, 0.1156], ["Si", 0.8333, 0.8333, 0.1156], ["Si", 0.6667, 1.0, 0.1156], ["Si", 0.8333, 0.3333, 0.1156], ["Si", 0.0, 0.6667, 0.1156], ["Si", 0.0, 0.1667, 0.1156], ["C", 0.1667, 0.6667, 0.1301], ["C", 0.3333, 0.0, 0.1301], ["C", 0.1667, 0.1667, 0.1301], ["C", 0.3333, 0.5, 0.1301], ["C", 0.5, 0.8333, 0.1301], ["C", 0.5, 0.3333, 0.1301], ["C", 0.6667, 0.6667, 0.1301], ["C", 0.8333, 0.0, 0.1301], ["C", 0.6667, 0.1667, 0.1301], ["C", 0.8333, 0.5, 0.1301], ["C", 0.0, 0.8333, 0.1301], ["C", 0.0, 0.3333, 0.1301], ["Si", 0.1667, 0.6667, 0.1734], ["Si", 0.3333, 0.0, 0.1734], ["Si", 0.1667, 0.1667, 0.1734], ["Si", 0.3333, 0.5, 0.1734], ["Si", 0.5, 0.8333, 0.1734], ["Si", 0.5, 0.3333, 0.1734], ["Si", 0.6667, 0.6667, 0.1734], ["Si", 0.8333, 0.0, 0.1734], ["Si", 0.6667, 0.1667, 0.1734], ["Si", 0.8333, 0.5, 0.1734], ["Si", 0.0, 0.8333, 0.1734], ["Si", 0.0, 0.3333, 0.1734], ["C", 1.0, 0.5, 0.1877], ["C", 0.1667, 0.8333, 0.1877], ["C", 0.0, 0.0, 0.1877], ["C", 0.1667, 0.3333, 0.1877], ["C", 0.3333, 0.6667, 0.1877], ["C", 0.3333, 0.1667, 0.1877], ["C", 0.5, 0.5, 0.1877], ["C", 0.6667, 0.8333, 0.1877], ["C", 0.5, 1.0, 0.1877], ["C", 0.6667, 0.3333, 0.1877], ["C", 0.8333, 0.6667, 0.1877], ["C", 0.8333, 0.1667, 0.1877], ["Si", 1.0, 0.5, 0.2312], ["Si", 0.1667, 0.8333, 0.2312], ["Si", 0.0, 0.0, 0.2312], ["Si", 0.1667, 0.3333, 0.2312], ["Si", 0.3333, 0.6667, 0.2312], ["Si", 0.3333, 0.1667, 0.2312], ["Si", 0.5, 0.5, 0.2312], ["Si", 0.6667, 0.8333, 0.2312], ["Si", 0.5, 1.0, 0.2312], ["Si", 0.6667, 0.3333, 0.2312], ["Si", 0.8333, 0.6667, 0.2312], ["Si", 0.8333, 0.1667, 0.2312], ["C", 0.1667, 0.6667, 0.2457], ["C", 0.3333, 0.0, 0.2457], ["C", 0.1667, 0.1667, 0.2457], ["C", 0.3333, 0.5, 0.2457], ["C", 0.5, 0.8333, 0.2457], ["C", 0.5, 0.3333, 0.2457], ["C", 0.6667, 0.6667, 0.2457], ["C", 0.8333, 0.0, 0.2457], ["C", 0.6667, 0.1667, 0.2457], ["C", 0.8333, 0.5, 0.2457], ["C", 0.0, 0.8333, 0.2457], ["C", 0.0, 0.3333, 0.2457], ["H", 0.1667, 0.6667, 0.2702], ["H", 0.3333, 0.0, 0.2702], ["H", 0.1667, 0.1667, 0.2702], ["H", 0.3333, 0.5, 0.2702], ["H", 0.5, 0.8333, 0.2702], ["H", 0.5, 0.3333, 0.2702], ["H", 0.6667, 0.6667, 0.2702], ["H", 0.8333, 0.0, 0.2702], ["H", 0.6667, 0.1667, 0.2702], ["H", 0.8333, 0.5, 0.2702], ["H", 0.0, 0.8333, 0.2702], ["H", 0.0, 0.3333, 0.2702], ["O", 0.6364, 0.1486, 0.727], ["Hf", 0.1624, 0.686, 0.9354], ["O", 0.0095, 0.152, 0.9092], ["O", 0.3276, 0.9959, 0.7202], ["Sc", 0.5167, 0.849, 0.9245], ["Hf", 0.4942, 0.2463, 0.8113], ["O", 0.9975, 0.5093, 0.8364], ["O", 0.1701, 0.835, 0.9636], ["Sc", 0.9814, 0.6387, 0.6949], ["O", 0.7973, 0.9596, 0.7847], ["O", 0.258, 0.799, 0.772], ["N", 0.1552, 0.1322, 0.7338], ["Sc", 0.4747, 0.6188, 0.6961], ["O", 0.496, 0.5022, 0.6658], ["Hf", 0.0075, 0.346, 0.8192], ["O", 0.3187, 0.6723, 0.8342], ["O", 0.0205, 0.9939, 0.8487], ["Hf", 0.1656, 0.1796, 0.8677], ["Hf", 0.2035, 0.1611, 0.9365], ["O", 0.8373, 0.5018, 0.7311], ["O", 0.3354, 0.6619, 0.667], ["O", 0.0074, 0.8348, 0.7228], ["O", 0.3584, 0.0568, 0.7867], ["Hf", 0.3237, 0.8227, 0.6929], ["O", 0.7931, 0.9626, 0.7259], ["O", 0.8178, 0.1518, 0.6665], ["Sc", 0.8212, 0.5321, 0.8239], ["O", 0.6646, 0.5404, 0.903], ["N", 0.4816, 0.8233, 0.7257], ["O", 0.5028, 0.5394, 0.8499], ["N", 0.6835, 0.3664, 0.9608], ["Hf", 0.5045, 0.2116, 0.6971], ["O", 0.6491, 0.6716, 0.7247], ["Hf", 0.8113, 0.5376, 0.9299], ["O", 0.349, 0.1648, 0.9638], ["O", 0.4852, 0.5037, 0.9623], ["Sc", 0.6915, 0.2164, 0.8701], ["O", 0.3169, 0.8114, 0.9048], ["O", 0.4442, 0.6371, 0.7785], ["N", 0.1624, 0.5043, 0.9087], ["Hf", 0.8476, 0.9577, 0.931], ["O", 0.2975, 0.4849, 0.7233], ["Hf", 0.8841, 0.8549, 0.8127], ["O", 0.5667, 0.0366, 0.9006], ["Sc", 0.4531, 0.977, 0.7544], ["N", 0.6912, 0.3683, 0.7832], ["Sc", 0.6763, 0.733, 0.8762], ["Sc", 0.2674, 0.6223, 0.756], ["Hf", 0.1362, 0.9241, 0.7645], ["O", 0.5085, 0.9982, 0.962], ["O", 0.7025, 0.9152, 0.9004], ["O", 0.3327, 0.1619, 0.6676], ["Sc", 0.7009, 0.0168, 0.8195], ["O", 0.812, 0.3199, 0.9104], ["O", 0.846, 0.6755, 0.963], ["Hf", 0.0153, 0.8188, 0.8767], ["O", 0.1688, 0.449, 0.7862], ["N", 0.1589, 0.8296, 0.6699], ["Hf", 0.6744, 0.0119, 0.6947], ["O", 0.5152, 0.2237, 0.9026], ["O", 0.4845, 0.6659, 0.904], ["O", 0.541, 0.9224, 0.7881], ["N", 0.9954, 0.4893, 0.6687], ["O", 0.1632, 0.3303, 0.6659], ["Hf", 0.3491, 0.5012, 0.9298], ["Hf", 0.1523, 0.0184, 0.6947], ["O", 0.6607, 0.8311, 0.6688], ["Sc", 0.1726, 0.6325, 0.8699], ["O", 0.6506, 0.324, 0.6668], ["O", 0.3371, 0.6716, 0.9607], ["O", 0.0173, 0.0106, 0.9629], ["O", 0.1878, 0.0256, 0.8992], ["O", 0.7058, 0.8548, 0.8378], ["Hf", 0.6301, 0.801, 0.7605], ["O", 0.0014, 0.4988, 0.9612], ["Hf", 0.6743, 0.5137, 0.7523], ["O", 0.7152, 0.6793, 0.7827], ["Hf", 0.8016, 0.3127, 0.7509], ["N", 0.0095, 0.6526, 0.9032], ["O", 0.9614, 0.2903, 0.7277], ["Hf", 0.3641, 0.5164, 0.8172], ["N", 0.9845, 0.9852, 0.6692], ["Sc", 0.3741, 0.0082, 0.8826], ["O", 0.1565, 0.6321, 0.7176], ["O", 0.408, 0.3648, 0.7931], ["Hf", 0.103, 0.4239, 0.6962], ["Hf", 0.6257, 0.1857, 0.9375], ["O", 0.1734, 0.3428, 0.841], ["O", 0.2092, 0.8446, 0.8533], ["Hf", 0.0043, 0.3301, 0.9297], ["Sc", 0.9623, 0.1092, 0.7542], ["O", 0.5137, 0.0526, 0.8399], ["O", 0.8747, 0.8201, 0.9071], ["N", 0.6483, 0.3589, 0.8463], ["N", 0.499, 0.997, 0.6699], ["O", 0.9957, 0.7646, 0.791], ["O", 0.8338, 0.667, 0.6679], ["N", 0.3126, 0.3234, 0.9033], ["O", 0.8245, 0.1628, 0.9596], ["N", 0.8459, 0.7026, 0.8479], ["Sc", 0.3439, 0.8637, 0.8168], ["Sc", 0.8289, 0.822, 0.6956], ["O", 0.6749, 0.8496, 0.961], ["O", 0.8746, 0.229, 0.7839], ["O", 0.0536, 0.0284, 0.7871], ["O", 0.3485, 0.202, 0.8489], ["Sc", 0.3191, 0.3265, 0.7479], ["Hf", 0.51, 0.3854, 0.878], ["N", 0.1655, 0.3261, 0.9588], ["O", 0.8401, 0.1937, 0.8453], ["N", 0.5027, 0.3492, 0.7286]]}, "definitions": "The barrier for holes is the channel's valence edge less the insulator's, and that for electrons is the insulator's conduction edge less the channel's. By our own rule, the glass's valence edge passes over one filled level for every 20 anions, which in oxides usually puts it 0.2 to 0.7 eV under the highest, and with nitrogen can put it further. Its conduction edge passes over up to as many empty levels that are spread over fewer than ten atoms.", "run_times": ["r²SCAN and HSE06 on the channel's crystal (8 atoms): 8 s on 16 vCPUs (Intel Xeon).", "melt, quench and vibrations of the glass with PET-MAD, 6 runs (105 atoms): 1,985 to 2,296 s each on 4 vCPUs (AMD EPYC).", "r²SCAN relaxation of the glass in the DFT code, 6 runs (105 atoms): 165 to 854 s each on 16 vCPUs (AMD EPYC, Intel Xeon).", "levels of the glass in the DFT code, once with HSE06 and twice with dielectric-dependent PBE0, 6 runs (105 atoms): 443 to 799 s each on 16 vCPUs (AMD EPYC, Intel Xeon).", "melt and quench of the insulator on the channel with PET-MAD, 10 runs (279 atoms): 858 to 1,292 s each on 16 vCPUs (AMD EPYC, Intel Xeon).", "r²SCAN relaxation of the stack in the DFT code, 10 runs (375 atoms): 263 to 704 s each on 16 vCPUs (AMD EPYC, Intel Xeon)."]}